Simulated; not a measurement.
{"formula": "Pb2ZrTiO6", "space_group": "Cm", "property": "infrared spectrum", "method": {"name": "r²SCAN, from the harmonic vibrations at Γ and the Born charges", "program": "dft", "known_error": "In our tests of r²SCAN on 200 measured infrared and Raman lines of 41 crystals, half of the frequencies were within 1.6% and nine in ten within 7%, soft ones worst, but no intensity was compared with a measurement."}, "notes": ["By symmetry, the optical modes are 16A′ + 11A″, seen in both Raman and infrared spectra.", "Only a few kinds of bond are examined in naming a mode's motion, so it may also stretch others.", "The lines are at their harmonic, transverse frequencies. Stability away from Γ wasn't calculated. Intensities are areas, averaged over directions and for a mole of the formula as it's written. A relative one has the largest as 100. Brackets give the direction of the field that is absorbed. Only the main shares of the kinetic energy are given.", "r²SCAN can greatly overstate the polar distortion of a salt of Pb or Bi, and the frequencies and the static permittivity may then be well off.", "The values leave out spin–orbit coupling.", "The remaining notes are on the crystal's structure and ground state.", "In a wide-gap oxide of Ti, V, Nb, Ta, Mo or W, the gap in r²SCAN is typically 0 to 15% below the measured edge of absorption, by our tests.", "With spin–orbit coupling a gap in r²SCAN is usually too narrow, so it needn't be nearer the real one than the gap without."], "caution": "Some of these results are doubtful; see the notes after them.", "structure": {"cell": {"a": 5.962, "b": 5.804, "c": 7.983, "beta": 90.44}, "sites": [["Pb", "2a", 0, 0, 0], ["Pb", "2a", 0.001, 0, 0.5207], ["Zr", "2a", 0.4454, 0, 0.2727], ["Ti", "2a", 0.4693, 0, 0.7731], ["O", "2a", 0.3984, 0, 0.0136], ["O", "2a", 0.4001, 0, 0.5399], ["O", "4b", 0.1559, 0.2506, 0.7797], ["O", "4b", 0.1641, 0.2363, 0.2844]], "relaxed_in": "r²SCAN", "starting_structure": "a calculated one from the Alexandria database"}, "values": {"infrared_active_lines": 27, "strongest_line_cm-1": 210, "its_intensity_km_per_mol": 2071, "total_intensity_km_per_mol": 14764, "highest_polar_longitudinal_frequency_cm-1": 722, "lines": [{"frequency_cm-1": 33, "symmetry": "A″ (∥ b)", "relative_intensity": 0, "raman_active": true, "kinetic_energy": "Pb 95%"}, {"frequency_cm-1": 54, "symmetry": "A′ (⊥ b)", "relative_intensity": 50, "raman_active": true, "kinetic_energy": "O 49%, Pb 34%"}, {"frequency_cm-1": 74, "symmetry": "A′ (⊥ b)", "relative_intensity": 0, "raman_active": true, "kinetic_energy": "Pb 97%"}, {"frequency_cm-1": 77, "symmetry": "A″ (∥ b)", "relative_intensity": 51, "raman_active": true, "kinetic_energy": "O 48%, Pb 34%"}, {"frequency_cm-1": 99, "symmetry": "A′ (⊥ b)", "relative_intensity": 0, "raman_active": true, "kinetic_energy": "Pb 83%"}, {"frequency_cm-1": 137, "symmetry": "A′ (⊥ b)", "relative_intensity": 2, "raman_active": true, "kinetic_energy": "Zr 52%, Pb 30%, O 17%"}, {"frequency_cm-1": 141, "symmetry": "A″ (∥ b)", "relative_intensity": 9, "raman_active": true, "kinetic_energy": "O 42%, Zr 39%, Ti 17%"}, {"frequency_cm-1": 161, "symmetry": "A′ (⊥ b)", "relative_intensity": 12, "raman_active": true, "kinetic_energy": "O 39%, Ti 38%, Pb 21%"}, {"frequency_cm-1": 176, "symmetry": "A″ (∥ b)", "relative_intensity": 5, "raman_active": true, "kinetic_energy": "O 87%"}, {"frequency_cm-1": 210, "symmetry": "A′ (⊥ b)", "relative_intensity": 100, "raman_active": true, "kinetic_energy": "Zr 53%, O 38%"}, {"frequency_cm-1": 219, "symmetry": "A″ (∥ b)", "relative_intensity": 11, "raman_active": true, "kinetic_energy": "O 96%"}, {"frequency_cm-1": 237, "symmetry": "A″ (∥ b)", "relative_intensity": 26, "raman_active": true, "kinetic_energy": "O 80%, Zr 16%"}, {"frequency_cm-1": 246, "symmetry": "A′ (⊥ b)", "relative_intensity": 28, "raman_active": true, "kinetic_energy": "O 67%, Zr 22%"}, {"frequency_cm-1": 268, "symmetry": "A′ (⊥ b)", "relative_intensity": 25, "raman_active": true, "kinetic_energy": "O 64%, Ti 27%"}, {"frequency_cm-1": 275, "symmetry": "A″ (∥ b)", "relative_intensity": 5, "raman_active": true, "kinetic_energy": "O 98%"}, {"frequency_cm-1": 305, "symmetry": "A″ (∥ b)", "relative_intensity": 0, "raman_active": true, "kinetic_energy": "O 97%"}, {"frequency_cm-1": 313, "symmetry": "A″ (∥ b)", "relative_intensity": 51, "raman_active": true, "kinetic_energy": "Ti 50%, O 49%"}, {"frequency_cm-1": 313, "symmetry": "A′ (⊥ b)", "relative_intensity": 2, "raman_active": true, "kinetic_energy": "O 94%"}, {"frequency_cm-1": 334, "symmetry": "A′ (⊥ b)", "relative_intensity": 3, "raman_active": true, "kinetic_energy": "O 98%"}, {"frequency_cm-1": 349, "symmetry": "A′ (⊥ b)", "relative_intensity": 70, "raman_active": true, "kinetic_energy": "O 62%, Ti 38%"}, {"frequency_cm-1": 468, "symmetry": "A′ (⊥ b)", "relative_intensity": 2, "raman_active": true, "kinetic_energy": "O 68%, Ti 23%"}, {"frequency_cm-1": 496, "symmetry": "A″ (∥ b)", "relative_intensity": 16, "raman_active": true, "kinetic_energy": "O 89%", "motion": "stretches Ti–O"}, {"frequency_cm-1": 515, "symmetry": "A″ (∥ b)", "relative_intensity": 100, "raman_active": true, "kinetic_energy": "O 95%"}, {"frequency_cm-1": 529, "symmetry": "A′ (⊥ b)", "relative_intensity": 84, "raman_active": true, "kinetic_energy": "O 84%", "motion": "stretches Ti–O"}, {"frequency_cm-1": 563, "symmetry": "A′ (⊥ b)", "relative_intensity": 25, "raman_active": true, "kinetic_energy": "O 94%"}, {"frequency_cm-1": 605, "symmetry": "A′ (⊥ b)", "relative_intensity": 34, "raman_active": true, "kinetic_energy": "O 90%", "motion": "stretches Ti–O"}, {"frequency_cm-1": 718, "symmetry": "A′ (⊥ b)", "relative_intensity": 0, "raman_active": true, "kinetic_energy": "O 99%", "motion": "stretches Ti–O"}]}, "ground_state": {"method": "r²SCAN", "program": "dft", "energy_above_hull_meV_per_atom": 29, "magnetic_order": "none"}, "notes_on_the_results": {"notes": ["The second strongest line, at 515 cm⁻¹, is 100% as strong as the strongest, so a small error could make them change places.", "The Born charges, as means over directions and each element's atoms, are 3.49 for Pb, 5.94 for Zr, 5.23 for Ti and −3.03 for O. A line's dipole needn't follow from the mean Born charges, since their principal values run from 4.16 to 6.05 for Ti and from −4.77 to −1.90 for O.", "The remaining notes are on the crystal's structure and ground state.", "Another structure of this formula, one from the Materials Project in space group P4mm, lies 8 meV per atom below the crystal."]}, "run_times": {"this_property": ["r²SCAN DFPT Γ-point phonons, permittivity and Born charges with their ground state (10 atoms, 64 k-points, further k-points of its own for the field's response): 21 s on 16 vCPUs (AMD EPYC).", "r²SCAN DFPT Γ-point phonons with their ground state (10 atoms, 300 k-points): 40 s on 16 vCPUs (AMD EPYC).", "Together these used 16 vCPU-minutes."]}}